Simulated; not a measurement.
{"material": "amorphous In₂ZnO₄", "nominal_atomic_percent": {"In": 28.57, "O": 57.14, "Zn": 14.29}, "how_its_cells_were_made": "The learned potential PET-MAD-S 1.6 cooled 6 melts of about 98 atoms (starting temperature 3000 to 3400 K) at 67 to 200 K/ps, with its pressure corrected to DFT's, to 45% of their starting temperature, and then to 300 K in a few ps. VASP, in r²SCAN+rVV10 without spin, then relaxed each glass's atoms and volume at 0 K. Springs kept the hot anions from pairing. So fast a quench leaves more disorder than a real glass has, and the composition may really crystallise or unmix.", "cell": "Number 4 of 6. One cell's values scatter about the glass's.", "atoms_in_the_cell": {"In": 28, "O": 56, "Zn": 14}, "structure": {"method": "A learned potential's quench, last relaxed in r²SCAN+rVV10 by our DFT code.", "cubic_cell_side_angstrom": 10.806, "positions_angstrom": {"In": [[3.49, 8.82, 1.87], [0.74, 6.41, 0.48], [9.46, 1.65, 2.34], [5.42, 3.93, 5.6], [7.48, 1.48, 5.13], [6.93, 10.11, 1.71], [1.39, 3.35, 10.46], [4.37, 0.33, 4.39], [9.12, 7.24, 2.58], [2.41, 1.72, 2.26], [3.19, 6.14, 5.53], [6.54, 9.05, 6.71], [6.13, 2.5, 2.08], [5.96, 7.6, 3.58], [8.43, 8.45, 9.77], [5.11, 8.75, 9.4], [8.29, 4.54, 3.32], [3.11, 6.31, 8.67], [0.21, 9.48, 1.4], [4.65, 1.09, 7.56], [9.1, 3.57, 7.57], [7.13, 1.2, 9.53], [0.19, 2.07, 5.24], [2.58, 0.27, 10.13], [8.94, 4.31, 0.01], [6.25, 5.73, 8.27], [6.08, 6.2, 0.67], [0.7, 4.21, 2.87]], "O": [[2.48, 10.79, 5.27], [0.39, 10.32, 7.12], [4.59, 6.99, 2.05], [0.31, 3.51, 6.69], [10.59, 8.7, 3.51], [3.1, 10.61, 8.2], [10.75, 4.89, 9.91], [7.79, 8.78, 3.11], [3.09, 2.05, 0.3], [3.88, 9.59, 0.02], [9.81, 3.2, 3.85], [9.53, 5.6, 7.15], [9.41, 0.03, 1.06], [6.79, 3.35, 4.06], [0.43, 2.49, 1.4], [9.79, 7.86, 0.64], [8.73, 2.69, 9.43], [3.93, 8.0, 7.72], [5.56, 2.49, 8.91], [4.89, 6.51, 9.79], [1.99, 10.45, 2.3], [5.13, 9.57, 2.99], [6.9, 7.78, 8.31], [9.02, 1.8, 6.45], [1.64, 7.8, 1.77], [4.95, 10.05, 5.99], [0.93, 1.69, 9.24], [10.32, 0.49, 4.04], [2.89, 8.03, 4.74], [7.53, 5.6, 10.04], [2.98, 2.25, 6.9], [4.37, 5.09, 4.17], [9.22, 6.09, 4.43], [0.81, 10.02, 10.3], [1.3, 5.66, 4.3], [1.74, 2.7, 3.94], [7.19, 4.49, 6.81], [6.04, 10.47, 8.45], [7.23, 6.17, 2.44], [8.13, 3.23, 1.58], [6.37, 0.97, 0.63], [8.71, 10.61, 9.15], [1.43, 7.26, 9.48], [4.39, 1.75, 2.94], [9.83, 8.08, 8.35], [1.75, 5.78, 7.05], [6.53, 7.28, 5.51], [2.07, 4.85, 1.35], [6.73, 8.54, 0.23], [5.17, 4.18, 1.07], [10.01, 5.38, 1.79], [4.52, 5.23, 7.03], [8.05, 10.2, 5.86], [7.53, 0.87, 3.15], [5.54, 1.83, 5.78], [2.89, 4.27, 9.3]], "Zn": [[1.32, 7.47, 3.7], [0.66, 9.04, 8.62], [10.76, 6.36, 8.41], [1.13, 10.14, 4.18], [9.03, 9.79, 4.25], [0.09, 5.36, 5.76], [4.43, 3.34, 10.21], [8.08, 6.23, 6.0], [3.18, 9.23, 6.43], [10.22, 0.73, 10.01], [1.68, 0.89, 7.31], [2.14, 3.81, 7.47], [3.8, 5.1, 2.29], [9.34, 10.7, 7.28]]}}, "density": {"method": "The volume that VASP's r²SCAN+rVV10 gave after the learned potential's quench.", "known_error": "It was 4% from the measured density (root mean square) in 45 oxide glasses and dense films.", "g_per_cm3": 6.61}, "thermal_conductivity": {"method": "Calculated by the harmonic theory of Allen and Feldman, in r²SCAN+rVV10 without spin, by our plane-wave PAW DFT code. That relaxed the cell's atoms again at its volume, to 0.003 eV/Å, and found its force constants by perturbation theory, at 500 eV and Γ. They were interpolated to 4×4×4 wavevectors, with the long-ranged forces of the Born charges. A mode's diffusivity sums its couplings to the others by the heat flux, and we gave that sum's delta function a Gaussian's standard deviation of 0.99 meV, which is four spacings of the lower half of the modes. The modes have Bose–Einstein statistics, and the structure is frozen at every temperature. Anharmonicity, the long free paths of sound waves, any electrons' heat and a film's interfaces are left out.", "known_error": "It usually reads low, and it failed its check on films. For about 55 bulk oxide glasses at room temperature, it gave a median 0.8 of the measured value, and 0.65 to 1.1 for eight in ten. About a quarter of those were measured as diffusivities, which we multiplied by our own heat capacities. For 19 oxide and nitride films the median was 0.8 too, but that range was 0.5 to 1.6, and it predicted the changes between one laboratory's films no better than assuming none. In–Zn and In–Ga–Zn oxides read 0.45 to 0.75, and no oxide of Hf or Zr could be checked. Other temperatures are nearly unchecked, and the cold values can be much lower still, as Si₃N₄'s was at 100 K.", "cautions": ["Some of these results are doubtful; see the notes after them."], "at_300_k_w_per_m_k": 0.805, "along_x_y_and_z_at_300_k_w_per_m_k": [0.795, 0.836, 0.783], "by_temperature_w_per_m_k": {"100 K": 0.456, "150 K": 0.597, "200 K": 0.695, "250 K": 0.76, "300 K": 0.805, "400 K": 0.858, "500 K": 0.886, "600 K": 0.902}, "notes_on_the_results": {"cautions": ["In this cell, the Bragg reflections are near or over our limit for a glass, so there may be some crystalline order."]}}, "dielectric_response": {"method": "Perturbation theory in r²SCAN+rVV10 by our DFT code, on a shifted 2×2×2 mesh, with the ions' part from the harmonic modes at Γ. One soft mode can dominate that part in a cell.", "known_error": "These weren't themselves checked against measurements. In 356 oxide cells both constants were a median 2% above those of a method in VASP, whose static constant erred by about 25% against measured oxides. That one was 1.6 to 1.8 times too high for five of nine films with much La or Zr, and only 0.4 to 0.6 of the four highest measured constants, those of Nb₂O₅, SrTa₂O₆, LaLuO₃ and a bismuth borate.", "electronic_dielectric_constant": 4.56, "static_dielectric_constant": 14.9, "mean_born_charges_e": {"In": 3.22, "O": -2.14, "Zn": 2.12}}, "notes_on_the_results": {"remarks": ["2 of the 6 melts showed Bragg peaks at first, and ended amorphous only when cooled again, faster."]}, "run_times": ["r²SCAN+rVV10 relaxation, perturbation theory with a field and Allen–Feldman sums in our DFT code (98 atoms): 639 s on 16 vCPUs (AMD EPYC)."]}